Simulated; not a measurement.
{"material": "amorphous Ge₂₈Sb₂₇Te₃₉Se₆", "nominal_atomic_percent": {"Ge": 28.0, "Sb": 27.0, "Se": 6.0, "Te": 39.0}, "how_its_cells_were_made": "A learned potential (a NEP) cooled 6 melts of about 100 atoms (starting temperature 1200 K) at 0.7 to 2.1 K/ps, under 0.3 GPa, and another, PET-MAD, annealed them. VASP, in r²SCAN+rVV10 without spin, then relaxed each glass's atoms and volume at 0 K. The melts were cooled under a load, which was chosen to bring six trial glasses near their measured densities. So fast a quench leaves more disorder than a real glass has, and the composition may really crystallise or unmix.", "cell": "Number 4 of 6. One cell's values scatter about the glass's.", "atoms_in_the_cell": {"Ge": 29, "Sb": 28, "Se": 6, "Te": 40}, "structure": {"method": "A learned potential's quench, last relaxed in r²SCAN+rVV10 by our DFT code.", "cubic_cell_side_angstrom": 14.816, "positions_angstrom": {"Ge": [[1.07, 11.3, 11.89], [9.7, 14.78, 1.22], [14.02, 10.53, 6.54], [3.11, 5.24, 1.54], [3.9, 7.72, 6.79], [1.19, 4.67, 8.74], [7.53, 1.85, 1.73], [0.16, 4.01, 12.7], [13.1, 9.87, 8.86], [12.41, 6.8, 6.73], [10.21, 7.14, 7.81], [14.66, 2.09, 11.05], [9.92, 13.53, 12.5], [12.58, 4.65, 12.28], [7.88, 11.72, 3.87], [13.95, 6.2, 8.63], [8.96, 2.48, 10.82], [12.69, 8.78, 5.23], [4.02, 2.14, 8.71], [10.26, 3.57, 6.98], [2.02, 13.89, 9.54], [4.52, 2.18, 11.25], [7.55, 0.61, 9.99], [7.24, 4.26, 0.93], [7.98, 9.86, 12.79], [9.92, 10.7, 6.6], [13.34, 1.84, 6.29], [2.99, 3.85, 7.13], [3.37, 2.52, 13.57]], "Sb": [[1.35, 12.8, 14.15], [11.26, 10.79, 0.37], [14.61, 3.6, 2.01], [4.2, 12.99, 13.57], [6.73, 8.68, 9.61], [2.54, 14.26, 2.66], [3.65, 11.45, 3.3], [9.64, 4.97, 9.22], [6.03, 10.99, 11.29], [1.15, 10.29, 0.79], [4.61, 8.9, 12.93], [10.37, 9.52, 9.01], [0.53, 13.9, 4.66], [13.47, 11.87, 10.68], [7.65, 10.48, 0.59], [5.48, 10.08, 6.64], [4.62, 14.82, 4.6], [8.24, 3.62, 5.25], [9.23, 6.06, 4.13], [0.99, 6.42, 4.06], [6.75, 4.72, 8.45], [11.71, 2.31, 13.64], [11.76, 12.46, 3.66], [13.77, 8.12, 2.87], [2.52, 2.7, 2.55], [4.78, 10.66, 0.4], [10.37, 9.73, 4.11], [10.34, 7.28, 0.09]], "Se": [[5.57, 0.02, 11.14], [12.59, 4.46, 9.88], [5.84, 13.04, 3.0], [3.44, 14.79, 7.88], [0.47, 2.36, 8.76], [14.31, 8.11, 10.01]], "Te": [[14.6, 1.91, 14.58], [12.48, 0.67, 11.45], [4.76, 0.64, 0.12], [7.69, 7.38, 11.96], [10.96, 1.17, 7.52], [2.1, 5.14, 11.18], [0.03, 11.33, 3.42], [4.14, 7.44, 9.43], [0.84, 5.75, 0.27], [5.58, 2.46, 3.55], [11.97, 12.44, 6.56], [6.08, 9.41, 4.04], [3.31, 11.79, 6.12], [11.75, 7.09, 12.43], [14.43, 13.65, 8.65], [9.77, 2.99, 2.95], [1.67, 2.42, 5.33], [2.86, 11.5, 9.99], [13.62, 9.63, 14.19], [7.77, 12.25, 6.55], [7.93, 13.16, 14.48], [8.83, 1.37, 13.2], [12.35, 4.44, 5.49], [4.49, 5.36, 5.68], [9.21, 4.86, 14.09], [1.83, 0.4, 11.77], [6.65, 3.92, 11.2], [8.12, 7.67, 6.28], [6.51, 1.89, 7.71], [1.23, 7.9, 6.46], [12.1, 6.02, 1.87], [4.9, 4.85, 14.39], [9.43, 14.18, 3.84], [10.47, 10.56, 12.33], [7.02, 6.42, 2.4], [1.79, 8.86, 12.68], [13.35, 0.79, 3.6], [8.73, 13.09, 10.04], [12.05, 13.44, 0.48], [3.24, 7.59, 2.77]]}}, "density": {"method": "The volume that VASP's r²SCAN+rVV10 gave after the learned potential's quench.", "known_error": "It was about 4% under the measured density in 32 chalcogenide glasses and films.", "g_per_cm3": 5.66}, "thermal_conductivity": {"method": "Calculated by the harmonic theory of Allen and Feldman, in r²SCAN+rVV10 without spin, by our plane-wave PAW DFT code. That relaxed the cell's atoms again at its volume, to 0.003 eV/Å, and found its force constants by perturbation theory, at 300 eV and Γ. They were interpolated to 4×4×4 wavevectors. The long-ranged forces of the Born charges are left out in this cell, where the filled and empty levels at that k-point, which may be a defect's, lie within 0.5 eV, and the levels there are smeared by 0.05 eV. A mode's diffusivity sums its couplings to the others by the heat flux, and we gave that sum's delta function a Gaussian's standard deviation of 0.3 meV, which is four spacings of the lower half of the modes. The modes have Bose–Einstein statistics, and the structure is frozen at every temperature. Anharmonicity, the long free paths of sound waves, any electrons' heat and a film's interfaces are left out.", "known_error": "It usually reads low, and it failed its check on changes. For about 35 chalcogenide glasses and films at room temperature, it gave a median of about 0.75 of the measured value, and 0.6 to 1.15 for eight in ten. Most bulk selenides read about 0.7, as did Ge₂Sb₂Te₅, the best-measured film, while one laboratory's films and two Te-rich glasses mostly read high. It followed the changes among bulk Ge–Ga–Se glasses, but among like tellurides it did worse than assuming none. Other temperatures are unchecked, and many such glasses soften or crystallise below 600 K.", "cautions": ["Some of these results are doubtful; see the notes after them."], "at_300_k_w_per_m_k": 0.151, "along_x_y_and_z_at_300_k_w_per_m_k": [0.166, 0.15, 0.138], "by_temperature_w_per_m_k": {"100 K": 0.142, "150 K": 0.147, "200 K": 0.15, "250 K": 0.151, "300 K": 0.151, "400 K": 0.152, "500 K": 0.152, "600 K": 0.152}, "notes_on_the_results": {"cautions": ["In this cell, some interpolated modes away from Γ are imaginary, and are left out."]}}, "notes_on_the_results": {"remarks": ["2 of the 6 melts showed Bragg peaks at first, and ended amorphous only when cooled again, faster."]}, "run_times": ["r²SCAN+rVV10 relaxation, perturbation theory and Allen–Feldman sums in our DFT code (103 atoms): 3,237 s on 16 vCPUs (AMD EPYC)."]}